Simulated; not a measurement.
{"formula": "ZnAs2O4", "space_group": "P2_1/c", "property": "point defect", "of": {"defect": "Li on Zn's site"}, "method": {"name": "DD-RSH-CAM supercell at one k-point, with the atoms held where r²SCAN+rVV10 left them after a search in PBEsol, and corrected for its size", "program": "VASP 6.6.1, with our DFT code for the band gap and the permittivities, and pydefect 0.10.1 for the correction", "known_error": "Four deep acceptors' levels were 0.4 to 1.2 eV deeper than measured."}, "notes": ["Charges from +1 to −1 were calculated, in a supercell of 112 atoms whose images lie 10.0 Å apart. There, at one mean-value k-point, away from Γ, VASP relaxed seven defect structures with PBEsol, and then, with r²SCAN+rVV10, the best at each charge that the defect held. A relaxation stops, often at its first step in the second functional, once it is predicted to gain under 4 meV more in the first or 8 meV in the second, and that gain is counted. One that runs out of steps may have up to 50 meV left. The size correction (after Kumagai and Oba) uses a static permittivity of 6.7 to 9.8 by axis.", "Only the nearest neighbours are listed, so longer bonds may be left out.", "In our tests on nine oxides of Zn, Cd or main-group metals, DD-RSH-CAM's gap was always wider than the measured one, by 0.7 eV on average. So this gap may be too wide, and levels may lie nearer one edge or both than is given.", "The remaining notes are on the crystal's structure and ground state.", "The gap in r²SCAN+rVV10 is typically 20 to 30% too narrow, by our tests."], "structure": {"cell": {"a": 4.531, "b": 4.989, "c": 17.469, "beta": 91.07}, "sites": [["Zn", "4e", 0.2452, 0.0122, 0.2487], ["As", "4e", 0.0094, 0.7267, 0.0906], ["As", "4e", 0.4926, 0.7175, 0.9068], ["O", "4e", 0.0093, 0.2346, 0.8091], ["O", "4e", 0.1097, 0.6204, 0.9117], ["O", "4e", 0.3915, 0.6295, 0.0836], ["O", "4e", 0.496, 0.2372, 0.6936]], "relaxed_in": "r²SCAN+rVV10", "starting_structure": "a measured one from the Crystallography Open Database"}, "values": {"host_band_gap_eV": 6.01, "stable_charges": [0, -1], "further_charges_may_be_stable": true, "transition_levels": [{"charges": "0/-1", "above_valence_band_eV": 1.64, "below_conduction_band_eV": 4.37}]}, "ground_state": {"method": "r²SCAN+rVV10", "program": "our DFT code", "energy_above_hull_meV_per_atom": 0, "magnetic_order": "none"}, "notes_on_the_results": {"notes": ["VASP then ran DD-RSH-CAM on three of the defect's structures and on the perfect cell, with the atoms held. Those are the states that were stable in r²SCAN or might become so, and the hybrid hasn't tested any other charge. The valence-band top is the perfect cell's highest level, moved by r²SCAN's step from its k-point to the true top, and the gap of 6.0 eV is DD-RSH-CAM's by our DFT code. DD-RSH-CAM's share of exact exchange falls from 100% at short range to 26% at long range, which is the inverse of the crystal's electronic permittivity, and is half way between at 0.4 Å.", "As the Fermi level rises through the gap, the defect's charge goes from 0 to −1. (0/−1) lies 1.64 eV above the valence-band top and 4.37 eV below the conduction-band bottom. No positive state was found to be stable in the gap (but no starting structure put a second hole into the first one's distortion).", "Counting from the valence-band top, the study from r²SCAN+rVV10's energies, in HSE06's gap of 4.8 eV, has (0/−1) at 1.20 eV. That puts (0/−1) 3.64 eV below HSE06's conduction-band bottom. That study's energy at a charge of 0 isn't plain r²SCAN's, whose self-interaction tends to spread a carrier. The trapped hole's energy is taken from its orbital, as calculated in the same structure without that carrier.", "At a charge of −1, it has 4 O at 1.98 Å, where Zn had 4 O at 1.96 Å. At a charge of 0, with one unpaired electron and 78% of the atoms' spin on two O and one As, it has 4 O at 1.91 to 2.09 Å, where Zn had 4 O at 1.96 Å.", "With self-interaction taken out, the study in r²SCAN traps a hole 1.20 eV from the valence-band top, at a charge of 0. Methods can differ by half an eV or more on such a carrier, even on one structure.", "The remaining notes are on the crystal's structure and ground state.", "An estimate puts this formula's other structure higher. It rests on a stored DFT result in our DFT code's r²SCAN+D4, shifted by a fit to the scale of our DFT code's r²SCAN+rVV10. Only the shift depends on a structure that a learned potential relaxed."]}, "run_times": {"this_property": ["Our DFT code, r²SCAN DFPT permittivity and Born charges with their ground state (28 atoms, 24 k-points, further k-points of its own for the field's response): 60 s on 4 vCPUs (AMD EPYC).", "Our DFT code, RPA@r²SCAN dielectric matrix at one q-point with its ground state (28 atoms, 4 k-points, 1,647 empty bands, 150 eV screening cutoff): 3.3 min on 16 vCPUs (AMD EPYC).", "Our DFT code, DD-RSH-CAM single point (28 atoms, 18 k-points): 81 s on 16 vCPUs (AMD EPYC).", "Our DFT code, DD-RSH-CAM's screened stand-in single point with band energies (28 atoms, 18 k-points, bands at 2 k-points): 2.5 min on 16 vCPUs (Intel Xeon Platinum 8488C).", "Our DFT code, r²SCAN single point, 2 runs (28 atoms): 12 s (24 k-points) and 58 s (96 k-points) on 4 vCPUs (Intel Xeon).", "Our DFT code, r²SCAN single point with band energies, 4 runs (28 atoms): from 17 s (50 k-points, bands at 4 k-points) to 98 s (24 k-points, bands at 32 k-points) on 4 vCPUs, summing to 4.3 min.", "Our DFT code, HSE06 single point with band energies (28 atoms, 18 k-points, bands at 2 k-points): 3.2 min on 16 vCPUs (Intel Xeon Platinum 8124M).", "Our DFT code, r²SCAN DFPT Γ-point phonons, permittivity and Born charges with their ground state (28 atoms, 24 k-points, further k-points of its own for the field's response): 3.6 min on 4 vCPUs (AMD EPYC).", "pydefect, finite-size charge corrections, 17 runs: 3 to 8 s each on 4 vCPUs (AMD EPYC), summing to 66 s.", "Its runs, timed or not, include those on the perfect crystal, and the semilocal search for the defect's structures."]}}